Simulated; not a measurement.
{"formula": "KFeSe2", "space_group": "C2/c", "property": "infrared spectrum", "method": {"name": "r²SCAN+rVV10, from the harmonic vibrations at Γ and the Born charges, with those charges from Berry phases, and with the electronic permittivity in HSE06", "program": "dft", "known_error": "In our tests of r²SCAN on 200 measured infrared and Raman lines of 41 crystals, half of the frequencies were within 1.6% and nine in ten within 7%, soft ones worst, but no intensity was compared with a measurement; none of those tests was on a magnet."}, "notes": ["In our tests HSE06's electronic permittivity was 5% below the measured one in MnO, and 7 to 25% below PBEsol+U's in four oxides.", "By symmetry, the optical modes are 5Ag + 7Bg, seen in Raman spectra alone; and 4Au + 5Bu, seen in infrared spectra alone.", "Only a few kinds of bond are examined in naming a mode's motion, so it may also stretch others.", "The lines are at their harmonic, transverse frequencies. Stability away from Γ wasn't calculated. Intensities are areas, averaged over directions and for a mole of the formula as it's written. A relative one has the largest as 100, and is null where symmetry forbids the line. Brackets give the direction of the field that is absorbed. Only the main shares of the kinetic energy are given.", "The remaining notes are on the crystal's structure and ground state.", "Without a U, the gap in r²SCAN+rVV10 of a compound with moments on an open d shell can be several times too narrow.", "r²SCAN+rVV10 can choose the wrong magnetic order, or give one to a crystal that really has none."], "structure": {"cell": {"a": 7.244, "b": 11.594, "c": 5.636, "beta": 113.94}, "sites": [["K", "4e", 0, 0.1382, 0.25], ["Fe", "4e", 0, 0.5037, 0.25], ["Se", "8f", 0.2027, 0.3855, 0.1116]], "relaxed_in": "r²SCAN+rVV10", "starting_structure": "a calculated one from the Materials Project"}, "values": {"infrared_active_lines": 9, "strongest_line_cm-1": 245, "its_intensity_km_per_mol": 208, "total_intensity_km_per_mol": 451, "highest_polar_longitudinal_frequency_cm-1": 303, "lines": [{"frequency_cm-1": 39, "symmetry": "Bg", "relative_intensity": null, "raman_active": true, "kinetic_energy": "Se 90%"}, {"frequency_cm-1": 85, "symmetry": "Au (∥ b)", "relative_intensity": 16, "raman_active": false, "kinetic_energy": "K 46%, Se 40%"}, {"frequency_cm-1": 86, "symmetry": "Ag", "relative_intensity": null, "raman_active": true, "kinetic_energy": "Se 53%, K 47%"}, {"frequency_cm-1": 86, "symmetry": "Bu (⊥ b)", "relative_intensity": 18, "raman_active": false, "kinetic_energy": "K 48%, Se 42%"}, {"frequency_cm-1": 92, "symmetry": "Bg", "relative_intensity": null, "raman_active": true, "kinetic_energy": "K 51%, Se 37%"}, {"frequency_cm-1": 95, "symmetry": "Ag", "relative_intensity": null, "raman_active": true, "kinetic_energy": "Se 68%, Fe 31%"}, {"frequency_cm-1": 97, "symmetry": "Bg", "relative_intensity": null, "raman_active": true, "kinetic_energy": "K 61%, Se 29%"}, {"frequency_cm-1": 102, "symmetry": "Bu (⊥ b)", "relative_intensity": 9, "raman_active": false, "kinetic_energy": "Se 59%, K 39%"}, {"frequency_cm-1": 105, "symmetry": "Au (∥ b)", "relative_intensity": 6, "raman_active": false, "kinetic_energy": "Se 61%, K 38%"}, {"frequency_cm-1": 108, "symmetry": "Bu (⊥ b)", "relative_intensity": 21, "raman_active": false, "kinetic_energy": "K 82%"}, {"frequency_cm-1": 116, "symmetry": "Bg", "relative_intensity": null, "raman_active": true, "kinetic_energy": "K 76%"}, {"frequency_cm-1": 120, "symmetry": "Ag", "relative_intensity": null, "raman_active": true, "kinetic_energy": "K 53%, Se 47%"}, {"frequency_cm-1": 156, "symmetry": "Bg", "relative_intensity": null, "raman_active": true, "kinetic_energy": "Se 77%, Fe 22%"}, {"frequency_cm-1": 172, "symmetry": "Au (∥ b)", "relative_intensity": 0, "raman_active": false, "kinetic_energy": "Se 100%"}, {"frequency_cm-1": 218, "symmetry": "Ag", "relative_intensity": null, "raman_active": true, "kinetic_energy": "Se 100%", "motion": "stretches Fe–Se"}, {"frequency_cm-1": 228, "symmetry": "Ag", "relative_intensity": null, "raman_active": true, "kinetic_energy": "Fe 68%, Se 32%", "motion": "stretches Fe–Se"}, {"frequency_cm-1": 231, "symmetry": "Bg", "relative_intensity": null, "raman_active": true, "kinetic_energy": "Fe 68%, Se 31%", "motion": "stretches Fe–Se"}, {"frequency_cm-1": 245, "symmetry": "Bu (⊥ b)", "relative_intensity": 100, "raman_active": false, "kinetic_energy": "Fe 72%, Se 28%", "motion": "stretches Fe–Se"}, {"frequency_cm-1": 292, "symmetry": "Bu (⊥ b)", "relative_intensity": 30, "raman_active": false, "kinetic_energy": "Fe 66%, Se 34%", "motion": "stretches Fe–Se"}, {"frequency_cm-1": 295, "symmetry": "Au (∥ b)", "relative_intensity": 17, "raman_active": false, "kinetic_energy": "Fe 63%, Se 37%", "motion": "stretches Fe–Se"}, {"frequency_cm-1": 307, "symmetry": "Bg", "relative_intensity": null, "raman_active": true, "kinetic_energy": "Fe 78%, Se 22%", "motion": "stretches Fe–Se"}]}, "ground_state": {"method": "r²SCAN+rVV10", "program": "dft", "energy_above_hull_meV_per_atom": 0, "magnetic_order": "antiferromagnetic"}, "notes_on_the_results": {"notes": ["The Born charges, as means over directions and each element's atoms, are 1.28 for K, 1.46 for Fe and −1.37 for Se. A line's dipole needn't follow from the mean Born charges, since their principal values run from 0.71 to 2.60 for Fe and from −1.99 to −0.33 for Se."]}, "run_times": {"this_property": ["r²SCAN+rVV10 finite-difference Γ-point phonons with their ground state (8 atoms, 105 k-points, spin-polarised): 3.3 min on 16 vCPUs (AMD EPYC).", "r²SCAN+rVV10 single point with Berry-phase polarisation, 13 runs (8 atoms, 252 k-points, spin-polarised): 24 to 37 s each on 16 vCPUs (AMD EPYC), summing to 6.5 min.", "HSE06 single point (8 atoms, 36 k-points, spin-polarised): 31 s on 16 vCPUs (AMD EPYC).", "HSE06 DFPT permittivity and Born charges with their ground state (8 atoms, 36 k-points, further k-points of its own for the field's response, spin-polarised): 5.4 min on 32 vCPUs (Intel Xeon).", "Together these used 5.7 vCPU-hours."]}}